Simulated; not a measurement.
{"series": "Single impacts of Ar at 25 eV on bare Ru(0001), after adding 15.9 O per nm², along the normal", "what_changes": "the aim", "about": "These values are gathered from the members' own records, and the series may have further members that aren't given here. A pair of members is compared in the methods that have both. The methods disagree on it if two put it in opposite orders, each by more than any stated margin, and it's otherwise too close to tell if one is within that margin. Signs are counted likewise. A percentage is null where the mean size is within the margin. Agreement between methods doesn't show that they're right.", "quantities": [{"quantity": "the share of its energy that the projectile takes away, in %", "methods_and_checks": ["Each value is from one trajectory of a neutral atom into a slab at rest, by Born–Oppenheimer dynamics in VASP in the functional that is named. It hasn't been checked against measurements. The periodic cells are small, which can change what leaves and the damage. Such cells were tested against much larger ones with Ar, on a learned potential. Where either cell lost an atom off its top, both lost as many in about 70%. The counts of broken bonds differed by 28% of their mean. Bonds are judged by distance."], "members": [{"member": "a point 0.1 Å from the highest atom, which is O", "note": "In r²SCAN: The Ar is reflected, and keeps 6.00 eV (24.0% of its energy). Nothing else leaves within 702 fs. No bond is left broken or new. Its own record lists a doubt.", "r²SCAN": 24.0}, {"member": "point 1 of an evenly scattered sequence", "note": "In r²SCAN: The Ar is reflected, and keeps 3.84 eV (15.4% of its energy). Nothing else leaves within 487 fs. No bond is left broken or new.", "r²SCAN": 15.4}]}, {"quantity": "the projectile's greatest depth beneath the host's highest atom, in Å", "methods_and_checks": ["Each value is from one trajectory of a neutral atom into a slab at rest, by Born–Oppenheimer dynamics in VASP in the functional that is named. It hasn't been checked against measurements."], "members": [{"member": "a point 0.1 Å from the highest atom, which is O", "note": "Its own record lists a doubt.", "r²SCAN": -1.86}, {"member": "point 1 of an evenly scattered sequence", "r²SCAN": -1.67}]}, {"quantity": "the greatest kinetic energy of any of the slab's atoms, in eV", "methods_and_checks": ["Each value is from one trajectory of a neutral atom into a slab at rest, by Born–Oppenheimer dynamics in VASP in the functional that is named. It hasn't been checked against measurements."], "members": [{"member": "a point 0.1 Å from the highest atom, which is O", "note": "Its own record lists a doubt.", "r²SCAN": 10.31}, {"member": "point 1 of an evenly scattered sequence", "r²SCAN": 4.01}]}, {"quantity": "the potential energy at the step with the greatest force on the projectile, in eV", "methods_and_checks": ["Single points in VASP on structures from one r²SCAN trajectory for each member, counted from the slab at rest and the projectile far away. All the methods share those structures, and what an impact leaves is partly chance, so their agreement doesn't make a jump between members a trend. No such energy has been checked against a measurement."], "members": [{"member": "a point 0.1 Å from the highest atom, which is O", "note": "Its own record lists a doubt.", "r²SCAN": 13.51, "r²SCAN+rVV10": 13.27, "PBEsol": 12.83, "RPBE": 14.35}, {"member": "point 1 of an evenly scattered sequence", "r²SCAN": 17.47, "r²SCAN+rVV10": 17.2, "PBEsol": 16.48, "RPBE": 18.56}], "agreement": {"margin": 0.2, "all methods": {"on_each_member's_sign": {"agree": 2, "disagree": 0}, "on_each_pair's_order": {"agree": 1, "disagree": 0}}, "r²SCAN+rVV10 against r²SCAN": {"on_each_member's_sign": {"agree": 2, "disagree": 0}, "on_each_pair's_order": {"agree": 1, "disagree": 0}, "mean_difference": -0.255, "mean_absolute_difference_as_percent_of_the_mean_size": 1.6, "mean_absolute_difference_in_changes_between_members_as_percent_of_their_mean_size": 0.8}, "PBEsol against r²SCAN": {"on_each_member's_sign": {"agree": 2, "disagree": 0}, "on_each_pair's_order": {"agree": 1, "disagree": 0}, "mean_difference": -0.835, "mean_absolute_difference_as_percent_of_the_mean_size": 5.4, "mean_absolute_difference_in_changes_between_members_as_percent_of_their_mean_size": 7.8}, "RPBE against r²SCAN": {"on_each_member's_sign": {"agree": 2, "disagree": 0}, "on_each_pair's_order": {"agree": 1, "disagree": 0}, "mean_difference": 0.965, "mean_absolute_difference_as_percent_of_the_mean_size": 6.2, "mean_absolute_difference_in_changes_between_members_as_percent_of_their_mean_size": 6.3}}}]}